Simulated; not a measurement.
{"formula": "TiMo", "space_group": "Imma", "property": "Bader charges", "method": {"name": "r²SCAN, with Bader's analysis of the density", "program": "our DFT code", "known_error": "In our tests on over 100 crystals, our DFT code's and VASP's mean charges of an element differed by 0.01 e in the median, and by about 0.3 e at most, in perchlorates, where our DFT code's match a calculation with all the electrons."}, "notes": ["A Bader charge is not an oxidation state: in a salt it's usually smaller, and in an alloy it also counts how the atoms share the space.", "Our own script averages the atoms' charges, and gives any maximum of the density on a bond between two like atoms of a non-metal or metalloid to those atoms.", "Electrons between the atoms, as in an electride, count as an atom's unless the density has a maximum there."], "values": {"mean_charges_e": {"Ti": 1.05, "Mo": -1.05}, "mean_basin_volumes_Å3": {"Ti": 11.2, "Mo": 20.8}}, "structure": {"cell": {"a": 3.168, "b": 4.469, "c": 9.026}, "sites": [["Ti", "4e", 0, 0.25, 0.1152], ["Mo", "4e", 0, 0.25, 0.6366]], "relaxed_in": "r²SCAN", "starting_structure": "a calculated one from the Alexandria database"}, "ground_state": {"method": "r²SCAN", "program": "our DFT code", "energy_above_hull_meV_per_atom": 6, "magnetic_order": "none"}, "run_times": {"this_property": ["Our DFT code, r²SCAN single point with Bader charges (4 atoms, 3,456 k-points): 33 s on 4 vCPUs (AMD EPYC)."]}}